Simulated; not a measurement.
{"formula": "La3Co2Zn3", "space_group": "Cmcm", "property": "relaxed structure and formation energy", "method": {"name": "r²SCAN", "program": "dft", "known_error": "On magnetic metals in our tests, it missed measured formation enthalpies by 0.08 eV per atom and volumes by 2% on average. Its competing phases and elements may have used any of our builds. Put on one zero, their energies agreed within 0.13 meV per atom in nine of ten, but about one magnetic run in fifty ended in another state."}, "notes": ["A learned potential took the relaxation's first steps, and DFT finished it. No distortion of lower symmetry was looked for, except any that an order of spins or orbitals brings, so the crystal may be unstable against one.", "The hull is built from a list of measured and predicted phases of these elements, in the same method. Most of those were relaxed by a learned potential and then loosely by DFT, which in a few left the potential's cell as it was.", "In our tests the cohesive energies of 22 transition metals missed by 0.4 eV per atom on average, and a compound carries its elements' errors in proportion.", "The states at the Fermi level are averaged over about 0.1 eV.", "A label such as La1 counts that element's sites, in the structure's order.", "The formation energy is relative to double hcp La, ferromagnetic fcc Co (lower in r²SCAN than its usual form) and hcp Zn.", "Our list of phases has no other structure of this formula, so none was compared.", "r²SCAN puts the magnetic metals Cr, Fe and Co too low in energy beside many of their compounds, so one that has been made can seem unstable, most of all where that element is among its competing phases. In our tests, the formation energies of CoSb, Co₂P, Zr₂Co, HfCo₂, FeGe, FeSi and Cr₃Si lay about 0.1 to 0.2 eV per atom above measured ones, but those of Pt's alloys with Cr or Fe (CrPt₃, FePt, FePt₃ and Fe₃Pt) lay about as far below.", "r²SCAN can give a metal moments that are too large, or that the real one lacks, and can choose the wrong order."], "structure": {"cell": {"a": 3.849, "b": 10.937, "c": 16.733}, "sites": [["La", "4c", 0, 0.1707, 0.25], ["La", "8f", 0, 0.451, 0.1047], ["Co", "8f", 0, 0.2581, 0.6168], ["Zn", "4c", 0, 0.8793, 0.25], ["Zn", "8f", 0, 0.1786, 0.0312]], "relaxed_in": "r²SCAN", "before_relaxation": {"source": "a calculated one from the Alexandria database", "space_group": "Cmcm", "cell": {"a": 3.936, "b": 10.84, "c": 16.325}, "sites": [["La", "4c", 0, 0.1682, 0.25], ["La", "8f", 0, 0.4411, 0.1027], ["Co", "8f", 0, 0.2548, 0.619], ["Zn", "4c", 0, 0.8757, 0.25], ["Zn", "8f", 0, 0.171, 0.0348]]}}, "values": {"formation_energy_eV_per_atom": -0.156, "energy_above_hull_meV_per_atom": 97, "cohesive_energy_eV_per_atom": 3.36, "band_gap_eV": 0.0, "states_at_fermi_level_per_eV_per_atom": 0.71, "unenhanced_sommerfeld_coefficient_mJ_per_K2_per_mol_of_atoms": 1.67, "density_g_per_cm3": 6.89, "volume_Å3_per_atom": 22.01, "magnetic_order": "antiferromagnetic", "kind_of_order_is_decided_in_this_method": true, "net_moment_μB_per_formula_unit": 0.0, "dimensions_of_bonding": 3, "is_polar": false, "nearest_neighbours_Å": {"Co–Zn": 2.5, "La–Zn": 2.99, "La–Co": 3.0}, "neighbours": {"La1": "3 Zn (2 at 2.99 and 1 at 3.19 Å), 4 Co at 3.05 Å and 8 La (2 at 3.85, 2 at 3.91 and 4 at 3.92 Å) [2 more Zn at 3.66 Å]", "La2": "3 Co (2 at 3.00 and 1 at 3.19 Å), 7 Zn at 3.20 to 3.38 Å and 6 La at 3.66 to 3.92 Å", "Co": "4 Zn (2 at 2.50, 1 at 2.62 and 1 at 2.69 Å) and 5 La (2 at 3.00, 2 at 3.05 and 1 at 3.19 Å)", "Zn1": "2 Co at 2.69 Å (112° apart) and 7 La (2 at 2.99, 1 at 3.19 and 4 at 3.20 Å)", "Zn2": "3 Co (2 at 2.50 and 1 at 2.62 Å), 2 Zn at 2.69 Å and 5 La (1 at 3.22, 2 at 3.30 and 2 at 3.38 Å)"}, "shortest_distances_of_other_pairs_Å": {"Co–Co": 3.85}, "lowest_mixture_of_other_formulas": [{"formula": "LaZn2", "space_group": "Imma", "share_of_atoms": 0.5, "formation_energy_eV_per_atom": -0.4, "structure_is_from": "the Materials Project"}, {"formula": "LaCo", "space_group": "P6_3/mmc", "share_of_atoms": 0.333, "formation_energy_eV_per_atom": -0.07, "structure_is_from": "our own calculations"}, {"formula": "LaCo2Zn", "space_group": "Pmma", "share_of_atoms": 0.167, "formation_energy_eV_per_atom": -0.177, "structure_is_from": "Alexandria"}], "energy_above_that_mixture_meV_per_atom": 97}, "run_times": {"relaxation_and_ground_state": ["The learned potential PET-OMat, first guess at the structure, which DFT may not use (16 atoms): 10 s on 4 vCPUs (AMD EPYC).", "r²SCAN single point, 2 runs (16 atoms): 16 s (120 k-points, light settings) and 35 s (40 k-points, spin-polarised) on 4 vCPUs (AMD EPYC).", "r²SCAN single point, 16 runs (spin-polarised): from 14 s (16 atoms, 120 k-points, light settings) to 48 s (16 atoms, 300 k-points) on 16 vCPUs (AMD EPYC), summing to 7.5 min.", "r²SCAN relaxation, 2 runs (spin-polarised): 50 s (16 atoms, 120 k-points, 7 steps) and 53 s (32 atoms, 60 k-points, 6 steps) on 16 vCPUs (AMD EPYC).", "r²SCAN single point with band energies (32 atoms, 144 k-points, bands at 97 k-points, spin-polarised): 2.5 min on 16 vCPUs (AMD EPYC).", "Together these used 3.2 vCPU-hours."]}}